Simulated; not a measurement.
{"formula": "Be2SnSiAs4", "space_group": "I-4", "property": "point defect", "of": {"defect": "C on As's site"}, "method": {"name": "HSE06 supercell at one k-point, with the atoms held where r²SCAN left them after a search in PBEsol, and corrected for its size", "program": "VASP 6.6.1, with our DFT code for the band gap and the permittivities, and pydefect 0.10.1 for the correction"}, "notes": ["Charges from +1 to −1 were calculated, in a supercell of 48 atoms whose images lie 10.2 Å apart. There, at one mean-value k-point, away from Γ, VASP relaxed eight defect structures with PBEsol, and then, with r²SCAN, the best at each charge that the defect held. A relaxation stops, often at its first step in the second functional, once it is predicted to gain under 4 meV more in the first or 8 meV in the second, and that gain is counted. One that runs out of steps may have up to 50 meV left. The size correction (after Kumagai and Oba) uses a static permittivity of 12.0 to 12.1 by axis.", "Only the nearest neighbours are listed, so longer bonds may be left out.", "A shallow level's depth isn't the hybrid's own, since the model takes its mass and permittivity from the study in r²SCAN.", "The remaining notes are on the crystal's structure and ground state.", "With spin–orbit coupling a gap in r²SCAN is usually too narrow, so it needn't be nearer the real one than the gap without."], "values": {"host_band_gap_eV": 1.31, "stable_charges": [0, -1], "transition_levels": [{"charges": "0/-1", "above_valence_band_eV": 0.03, "below_conduction_band_eV": 1.28, "kind": "shallow acceptor"}]}, "structure": {"cell": {"a": 5.475, "c": 10.974}, "sites": [["Be", "2a", 0, 0, 0], ["Be", "2c", 0, 0.5, 0.25], ["Sn", "2b", 0, 0, 0.5], ["Si", "2d", 0, 0.5, 0.75], ["As", "8g", 0.2164, 0.23, 0.1322]], "relaxed_in": "r²SCAN", "starting_structure": "a calculated one from the Open Quantum Materials Database"}, "ground_state": {"method": "r²SCAN", "program": "our DFT code", "energy_above_hull_meV_per_atom": 14, "magnetic_order": "none"}, "notes_on_the_results": {"notes": ["VASP then ran HSE06 on two of the defect's structures and on the perfect cell, with the atoms held. Those are the states that were stable in r²SCAN or might become so, and the hybrid hasn't tested any other charge. The valence-band top is the perfect cell's highest level, moved by r²SCAN's step from its k-point to the true top, and the gap of 1.3 eV is HSE06's by our DFT code. These values leave out spin–orbit coupling, which narrows the ground state's gap by 0.10 eV.", "As the Fermi level rises through the gap, the defect's charge goes from 0 to −1. (0/−1) is shallow: no deeper state of its hole was found, and a hydrogen-like model with a calculated band mass of 0.33 free-electron masses binds it by roughly 0.031 eV. No positive state was found to be stable in the gap.", "Counting from the valence-band top, the study from r²SCAN's energies, in the same gap, has (0/−1) shallow, about 0.031 eV from the valence-band top by a hydrogen-like model.", "At a charge of −1, it has 2 Be at 1.85 Å, 1 Si at 1.88 Å and 1 Sn at 2.21 Å, where As had 2 Be at 2.26 to 2.29 Å, 1 Si at 2.38 Å and 1 Sn at 2.59 Å.", "The remaining notes are on the crystal's structure and ground state.", "At its size, the gap in r²SCAN is typically 20 to 40% too narrow, by our tests, and can be under half the real one."], "on_the_method": {"known_error": "Only two deep acceptors' levels were checked, which were 0.06 and 0.13 eV deeper than measured."}}, "run_times": {"this_property": ["Our DFT code, r²SCAN single point (8 atoms, 75 k-points): 7 s on 4 vCPUs (AMD EPYC).", "Our DFT code, HSE06 single point with band energies (8 atoms, 5×5×5 k-mesh, bands at 4 k-points): 92 s on 16 vCPUs (AMD EPYC).", "Our DFT code, r²SCAN single point with band energies (8 atoms, 128 k-points, bands at 4 k-points): 9 s on 4 vCPUs (AMD EPYC).", "Our DFT code, r²SCAN DFPT Γ-point phonons, permittivity and Born charges with their ground state (8 atoms, 128 k-points, 432-point k-mesh for the density and further k-points of its own for the field's response): 82 s on 16 vCPUs (AMD EPYC).", "pydefect, finite-size charge corrections, 9 runs: 2 s each on 4 vCPUs (Intel Xeon), summing to 18 s.", "Its runs, timed or not, include those on the perfect crystal, and the semilocal search for the defect's structures."]}}